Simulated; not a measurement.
{"material": "amorphous Zn₅₇Al₁₈Si₁₈Sn₇ oxide", "nominal_atomic_percent": {"Al": 7.69, "O": 57.26, "Si": 7.69, "Sn": 2.99, "Zn": 24.36}, "how_its_cells_were_made": "The learned potential PET-MAD-S 1.6 cooled 6 melts of about 102 atoms (starting temperature 2700 to 3000 K) at 58 to 66 K/ps, with its pressure corrected to DFT's, to 45% of their starting temperature, and then to 300 K in a few ps. VASP, in r²SCAN+rVV10 without spin, then relaxed each glass's atoms and volume at 0 K. Springs kept the hot anions from pairing. So fast a quench leaves more disorder than a real glass has, and the composition may really crystallise or unmix.", "cell": "Number 5 of 6. One cell's values scatter about the glass's.", "atoms_in_the_cell": {"Al": 8, "O": 59, "Si": 8, "Sn": 3, "Zn": 25}, "structure": {"method": "A learned potential's quench, last relaxed in r²SCAN+rVV10 by our DFT code.", "cubic_cell_side_angstrom": 10.671, "positions_angstrom": {"Al": [[0.84, 1.67, 2.91], [8.33, 2.3, 4.67], [3.26, 3.71, 3.68], [2.63, 6.97, 4.45], [2.67, 8.12, 7.46], [0.67, 10.26, 9.19], [8.3, 5.51, 4.42], [3.98, 0.43, 7.23]], "O": [[9.56, 8.7, 5.29], [6.94, 7.53, 1.67], [6.0, 2.95, 0.32], [8.8, 2.49, 0.36], [2.15, 0.47, 2.76], [6.97, 3.01, 5.93], [2.99, 4.58, 2.09], [7.15, 2.07, 3.34], [5.51, 4.93, 7.14], [8.28, 5.37, 2.6], [0.17, 9.38, 2.84], [8.4, 0.79, 5.64], [0.9, 3.3, 9.7], [10.32, 0.72, 8.21], [7.39, 7.28, 4.17], [5.2, 0.92, 6.12], [4.95, 5.47, 9.71], [2.37, 5.14, 4.67], [4.65, 0.12, 8.86], [2.52, 8.88, 4.0], [9.82, 1.58, 3.4], [6.11, 8.72, 9.83], [9.19, 3.85, 4.73], [1.74, 6.81, 2.87], [0.85, 2.12, 1.23], [3.3, 2.49, 0.18], [6.28, 8.96, 6.65], [6.46, 4.99, 4.5], [10.2, 6.13, 4.53], [10.2, 9.33, 10.13], [3.93, 7.01, 7.8], [7.31, 0.79, 8.74], [5.57, 5.07, 1.87], [8.29, 6.04, 6.25], [4.44, 7.48, 1.47], [10.53, 6.16, 8.03], [2.21, 8.99, 1.3], [3.53, 8.61, 9.95], [9.56, 7.38, 1.41], [2.69, 1.57, 7.19], [8.76, 8.64, 7.77], [1.77, 0.65, 9.95], [1.26, 8.91, 8.2], [2.22, 6.47, 0.36], [7.86, 5.86, 10.62], [3.44, 9.52, 6.63], [1.62, 2.88, 3.92], [0.44, 0.31, 5.52], [8.24, 10.23, 2.21], [4.41, 7.13, 4.49], [4.35, 2.4, 2.99], [0.81, 3.65, 6.61], [8.36, 3.57, 8.62], [0.36, 4.95, 1.73], [3.07, 4.55, 8.11], [5.05, 10.55, 0.71], [4.35, 3.63, 5.22], [5.36, 9.99, 3.63], [1.83, 7.47, 6.0]], "Si": [[4.79, 9.64, 10.02], [5.83, 4.15, 5.74], [1.75, 2.15, 10.51], [8.23, 6.47, 1.42], [1.8, 9.56, 2.73], [1.8, 5.62, 1.73], [3.11, 7.82, 0.66], [4.37, 5.53, 8.19]], "Sn": [[0.49, 4.35, 4.75], [5.73, 6.58, 3.12], [7.81, 7.96, 6.01]], "Zn": [[10.28, 3.63, 0.67], [0.78, 1.69, 6.87], [7.17, 9.52, 8.43], [6.44, 9.54, 2.16], [10.6, 7.15, 6.23], [3.8, 1.15, 1.62], [4.33, 4.18, 0.47], [10.19, 7.81, 8.97], [9.5, 10.35, 4.08], [8.43, 1.46, 1.9], [6.91, 1.29, 6.9], [3.01, 3.35, 6.61], [1.8, 9.77, 5.56], [4.91, 9.03, 5.22], [9.01, 1.83, 9.13], [5.93, 6.87, 10.63], [10.49, 7.37, 3.09], [5.41, 1.17, 4.19], [9.61, 10.27, 6.73], [1.13, 4.69, 8.37], [5.9, 1.43, 9.94], [9.52, 9.33, 1.17], [8.87, 5.03, 7.71], [6.15, 3.35, 2.37], [7.48, 3.98, 10.29]]}}, "density": {"method": "The volume that VASP's r²SCAN+rVV10 gave after the learned potential's quench.", "known_error": "It was 4% from the measured density (root mean square) in 45 oxide glasses and dense films.", "g_per_cm3": 4.61}, "thermal_conductivity": {"method": "Calculated by the harmonic theory of Allen and Feldman, in r²SCAN+rVV10 without spin, by our plane-wave PAW DFT code. That relaxed the cell's atoms again at its volume, to 0.003 eV/Å, and found its force constants by perturbation theory, at 500 eV and Γ. They were interpolated to 4×4×4 wavevectors, with the long-ranged forces of the Born charges. A mode's diffusivity sums its couplings to the others by the heat flux, and we gave that sum's delta function a Gaussian's standard deviation of 1.1 meV, which is four spacings of the lower half of the modes. The modes have Bose–Einstein statistics, and the structure is frozen at every temperature. Anharmonicity, the long free paths of sound waves, any electrons' heat and a film's interfaces are left out.", "known_error": "It usually reads low, and it failed its check on films. For about 55 bulk oxide glasses at room temperature, it gave a median 0.8 of the measured value, and 0.65 to 1.1 for eight in ten. About a quarter of those were measured as diffusivities, which we multiplied by our own heat capacities. For 19 oxide and nitride films the median was 0.8 too, but that range was 0.5 to 1.6, and it predicted the changes between one laboratory's films no better than assuming none. In–Zn and In–Ga–Zn oxides read 0.45 to 0.75, and no oxide of Hf or Zr could be checked. Other temperatures are nearly unchecked, and the cold values can be much lower still, as Si₃N₄'s was at 100 K.", "at_300_k_w_per_m_k": 0.772, "along_x_y_and_z_at_300_k_w_per_m_k": [0.736, 0.875, 0.705], "by_temperature_w_per_m_k": {"100 K": 0.42, "150 K": 0.562, "200 K": 0.659, "250 K": 0.725, "300 K": 0.772, "400 K": 0.831, "500 K": 0.863, "600 K": 0.883}}, "dielectric_response": {"method": "Perturbation theory in r²SCAN+rVV10 by our DFT code, on a shifted 2×2×2 mesh, with the ions' part from the harmonic modes at Γ. One soft mode can dominate that part in a cell.", "known_error": "These weren't themselves checked against measurements. In 356 oxide cells both constants were a median 2% above those of a method in VASP, whose static constant erred by about 25% against measured oxides. That one was 1.6 to 1.8 times too high for five of nine films with much La or Zr, and only 0.4 to 0.6 of the four highest measured constants, those of Nb₂O₅, SrTa₂O₆, LaLuO₃ and a bismuth borate.", "electronic_dielectric_constant": 3.4, "static_dielectric_constant": 10.6, "mean_born_charges_e": {"Al": 2.86, "O": -1.9, "Si": 3.25, "Sn": 3.7, "Zn": 2.09}}, "run_times": ["r²SCAN+rVV10 relaxation, perturbation theory with a field and Allen–Feldman sums in our DFT code (103 atoms): 538 s on 16 vCPUs (AMD EPYC)."]}